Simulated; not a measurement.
{"material": "PbI₂ on SnS", "family": "stacked monolayers of unlike semiconductors", "design": {"first": "SnS", "second": "PbI2"}, "what": "The band offsets of one monolayer on another. The barrier for an electron is the second sheet's conduction edge less the first's, and for a hole the first's valence edge less the second's. Where a sheet's two faces are of different elements, the one named last faces the other sheet. A polar sheet's free structure may be given either way up. No sheet's stability was tested. Structures are Cartesian, in Å.", "method": "The programs are VASP 6.6.1 (our patched build r9) and our DFT code, both without spin polarisation. Each free sheet is relaxed in r²SCAN+rVV10 in VASP, within its structure type, after a rough relaxation in PBEsol. Its band edges against the vacuum are from HSE06 in VASP, plus a shift by spin–orbit coupling. Its r²SCAN edges, which are given for comparison, are also VASP's, without the coupling. For SnS, the spin–orbit shift is from r²SCAN in VASP. For PbI₂, the spin–orbit shift is the difference between HSE06's bands with and without the coupling, in our DFT code. That sheet's bands are then interpolated onto a finer k-mesh, with the help of r²SCAN's bands with the coupling, also from our DFT code. A slightly strained common cell gives the spacing, the binding and the dipole that joining makes, which is added to the offsets. The stack is relaxed in r²SCAN+rVV10 in VASP, with no dipole correction, and then in our DFT code, with a dipole correction, to forces of 0.03 eV/Å. Its binding and dipole are from single points in r²SCAN+rVV10 in our DFT code, with a dipole correction and without spin–orbit coupling. The common cell stands for a twisted or incommensurate stack, on which the spacing and binding depend. The sheets' mixing of states and screening of each other are left out, as are excitons, and an alloy is one ordered cell. The check against measurements used only VASP, with spin–orbit shifts from r²SCAN, so the steps in our DFT code are untested against measurement.", "check_against_measurements": {"summary": "No barrier for electrons was scored against a measurement in this family. Five between dichalcogenides of Mo, W or Pt were missed by 0.07 eV on average (Baranowski 2017, Li 2021, Catanzaro 2023, Zhao 2024, Zhang 2025). The one that was found for another sheet, from MoS₂ into BN, is converted from two measurements for holes that disagree (Xing 2020, Huberich 2026), and the calculation is 1.3 eV under their mean. The barrier for holes failed its check, mostly through doubtful measurements that it missed by up to 2.8 eV, as from WSe₂ into SnS₂ (Zribi 2019). It was 0.4 to 0.5 eV too small into BN from three dichalcogenides (Ulstrup 2019, Sushko 2020, Magorrian 2022), and 0.4 too large from MoSe₂ into PbI₂ (Xiao 2020). From WS₂ into GaS it is 0.97 eV, against 0.58 for stoichiometric GaS and 0.92 for a sulphur-poor film (Lu 2021). The least change below is a guess from those misses. No binding energy was checked.", "properties": {"barrier for electrons": {"bar": "unchecked", "least_change_taken_as_resolved": "0.6 eV"}}, "failed": {"barrier for holes": "an error in a change of 1.12 eV, against a bar of 0.35 and 1.07 for predicting no change, mostly through three doubtful measurements among nine"}}, "first": {"name": "SnS", "formula": "SnS", "structure_type": "puckered, like black phosphorus", "edges_against_the_facing_vacuum_eV": {"r2SCAN": {"valence": -4.925, "conduction": -3.03}, "HSE06": {"valence": -5.128, "conduction": -2.912}, "HSE06_with_spin_orbit_shift": {"valence": -5.123, "conduction": -2.997}}, "edges_in_this_cell's_zone": ["0.56 Å⁻¹ from Γ", "0.66 Å⁻¹ from Γ"], "gap_eV": 2.126, "least_direct_gap_eV": 2.324, "vacuum_rise_from_far_to_facing_side_eV": -0.0, "before_relaxing": {"symbols": ["Sn", "S", "Sn", "S"], "cell": [[4.026, 0.0, 0.0], [0.0, 4.4408, 0.0], [0.0, 0.0, 16.5864]], "positions": [[0.0, 0.177632, 9.5864], [2.013, 2.042768, 9.5864], [2.013, 2.398032, 7.0], [0.0, -0.177632, 7.0]]}, "relaxed": {"symbols": ["Sn", "S", "Sn", "S"], "cell": [[3.966142, 0.0, 0.0], [0.0, 4.347258, 0.0], [0.0, 0.0, 16.953471]], "positions": [[0.0, 0.215361, 9.953471], [1.983071, 1.958268, 9.53263], [1.983071, 2.38899, 7.0], [0.0, 4.131897, 7.420841]]}}, "second": {"name": "PbI2", "formula": "PbI2", "structure_type": "octahedra, like CdI₂", "edges_against_the_facing_vacuum_eV": {"r2SCAN": {"valence": -6.648, "conduction": -3.652}, "HSE06": {"valence": -6.923, "conduction": -3.611}, "HSE06_with_spin_orbit_shift": {"valence": -6.747, "conduction": -4.297}}, "edges_in_this_cell's_zone": ["0.29 Å⁻¹ from Γ", "Γ"], "gap_eV": 2.45, "least_direct_gap_eV": 2.702, "vacuum_rise_from_far_to_facing_side_eV": 0.0, "before_relaxing": {"symbols": ["I", "Pb", "I"], "cell": [[4.4902, 0.0, 0.0], [-2.2451, 3.888627, 0.0], [0.0, 0.0, 17.543427]], "positions": [[0.0, 2.592418, 7.0], [0.0, 0.0, 8.771713], [2.2451, 1.296209, 10.543427]]}, "relaxed": {"symbols": ["I", "Pb", "I"], "cell": [[4.564774, 0.0, 0.0], [-2.282387, 3.95321, 0.0], [0.0, 0.0, 17.767776]], "positions": [[-0.0, 2.635473, 7.0], [-0.0, 0.0, 8.883888], [2.282387, 1.317737, 10.767776]]}}, "alignment": "type II, with electrons in PbI₂ and holes in SnS, 0.75 eV apart", "barriers_from_first_into_second_eV": {"electron": -1.375, "hole": 1.698}, "stack": {"principal_strains": [[0.021, 0.0024], [-0.0024, -0.0198]], "spacing_A": 3.476, "rigid_binding_meV_per_A2": 12.58, "rise_of_second_sheet_by_the_dipole_eV": -0.075, "before_relaxing": {"symbols": ["Sn", "S", "Sn", "S", "Sn", "S", "Sn", "S", "Sn", "S", "Sn", "S", "Sn", "S", "Sn", "S", "Sn", "S", "Sn", "S", "Sn", "S", "Sn", "S", "Sn", "S", "Sn", "S", "Sn", "S", "Sn", "S", "Sn", "S", "Sn", "S", "Sn", "S", "Sn", "S", "Sn", "S", "Sn", "S", "Sn", "S", "Sn", "S", "I", "Pb", "I", "I", "Pb", "I", "I", "Pb", "I", "I", "Pb", "I", "I", "Pb", "I", "I", "Pb", "I", "I", "Pb", "I", "I", "Pb", "I", "I", "Pb", "I", "I", "Pb", "I", "I", "Pb", "I", "I", "Pb", "I"], "cell": [[11.988175, 0.0, 0.0], [3.706368, 17.663931, 0.0], [0.0, 0.0, 24.735247]], "positions": [[11.774495, 13.029183, 9.953471], [9.805502, 11.258723, 9.53263], [9.812677, 10.821192, 7.0], [11.839742, 9.050731, 7.420841], [11.846918, 8.6132, 9.953471], [9.877924, 6.84274, 9.53263], [9.8851, 6.405209, 7.0], [11.912165, 4.634748, 7.420841], [11.91934, 4.197217, 9.953471], [9.950347, 2.426757, 9.53263], [9.957522, 1.989226, 7.0], [11.984587, 0.218766, 7.420841], [7.778437, 13.029183, 9.953471], [5.809443, 11.258723, 9.53263], [5.816619, 10.821192, 7.0], [7.843684, 9.050731, 7.420841], [7.850859, 8.6132, 9.953471], [5.881866, 6.84274, 9.53263], [5.889041, 6.405209, 7.0], [7.916106, 4.634748, 7.420841], [7.923282, 4.197217, 9.953471], [5.954288, 2.426757, 9.53263], [5.961464, 1.989226, 7.0], [7.988529, 0.218766, 7.420841], [11.702072, 17.445166, 9.953471], [9.733079, 15.674706, 9.53263], [9.740255, 15.237174, 7.0], [11.767319, 13.466714, 7.420841], [3.782378, 13.029183, 9.953471], [13.80156, 11.258723, 9.53263], [13.808735, 10.821192, 7.0], [3.847625, 9.050731, 7.420841], [3.854801, 8.6132, 9.953471], [1.885808, 6.84274, 9.53263], [1.892983, 6.405209, 7.0], [3.920048, 4.634748, 7.420841], [3.927224, 4.197217, 9.953471], [1.95823, 2.426757, 9.53263], [1.965406, 1.989226, 7.0], [3.99247, 0.218766, 7.420841], [7.706014, 17.445166, 9.953471], [5.737021, 15.674706, 9.53263], [5.744196, 15.237174, 7.0], [7.771261, 13.466714, 7.420841], [3.709956, 17.445166, 9.953471], [13.729137, 15.674706, 9.53263], [13.736313, 15.237174, 7.0], [3.775203, 13.466714, 7.420841], [12.516867, 13.908614, 17.735247], [11.699621, 16.361937, 15.851359], [9.955783, 14.399278, 13.967471], [8.211944, 12.436619, 17.735247], [7.394698, 14.889943, 15.851359], [5.65086, 12.927283, 13.967471], [11.590275, 9.492631, 17.735247], [10.773029, 11.945954, 15.851359], [9.029191, 9.983295, 13.967471], [3.907022, 10.964625, 17.735247], [3.089776, 13.417949, 15.851359], [13.334113, 11.455289, 13.967471], [7.285352, 8.020636, 17.735247], [6.468106, 10.47396, 15.851359], [4.724268, 8.511301, 13.967471], [10.663683, 5.076648, 17.735247], [9.846437, 7.529971, 15.851359], [8.102599, 5.567312, 13.967471], [2.98043, 6.548642, 17.735247], [2.163184, 9.001966, 15.851359], [12.407521, 7.039306, 13.967471], [6.35876, 3.604654, 17.735247], [5.541514, 6.057977, 15.851359], [3.797676, 4.095318, 13.967471], [9.737091, 0.660665, 17.735247], [8.919845, 3.113989, 15.851359], [7.176007, 1.151329, 13.967471], [2.053838, 2.132659, 17.735247], [1.236592, 4.585983, 15.851359], [11.480929, 2.623323, 13.967471], [9.138536, 16.852602, 17.735247], [4.614922, 1.641994, 15.851359], [6.577452, 17.343266, 13.967471], [4.833614, 15.380608, 17.735247], [0.31, 0.17, 15.851359], [14.260705, 15.871272, 13.967471]]}, "relaxed": {"symbols": ["Sn", "S", "Sn", "S", "Sn", "S", "Sn", "S", "Sn", "S", "Sn", "S", "Sn", "S", "Sn", "S", "Sn", "S", "Sn", "S", "Sn", "S", "Sn", "S", "Sn", "S", "Sn", "S", "Sn", "S", "Sn", "S", "Sn", "S", "Sn", "S", "Sn", "S", "Sn", "S", "Sn", "S", "Sn", "S", "Sn", "S", "Sn", "S", "I", "Pb", "I", "I", "Pb", "I", "I", "Pb", "I", "I", "Pb", "I", "I", "Pb", "I", "I", "Pb", "I", "I", "Pb", "I", "I", "Pb", "I", "I", "Pb", "I", "I", "Pb", "I", "I", "Pb", "I", "I", "Pb", "I"], "cell": [[11.988175, 0.0, 0.0], [3.706368, 17.663931, 0.0], [0.0, 0.0, 24.320584]], "positions": [[11.830834, 12.780082, 9.943743], [9.851865, 11.022918, 9.583654], [9.855466, 10.561047, 7.052828], [11.865446, 8.831537, 7.384324], [11.900336, 8.392584, 9.920135], [9.914978, 6.614801, 9.622629], [9.938983, 6.14647, 7.087854], [11.943168, 4.401884, 7.407567], [12.014171, 3.967273, 9.942896], [10.012602, 2.191472, 9.622306], [10.043762, 1.719753, 7.092506], [12.040236, -0.02157, 7.461358], [7.85687, 12.75975, 10.008012], [5.838094, 11.038017, 9.646638], [5.888337, 10.588035, 7.102509], [7.87169, 8.832258, 7.476583], [7.894926, 8.333785, 10.001183], [5.894788, 6.614593, 9.604081], [5.971122, 6.150373, 7.068463], [7.957916, 4.400686, 7.46201], [7.999474, 3.902629, 9.982548], [6.005029, 2.176638, 9.561802], [6.058957, 1.700954, 7.04019], [8.051462, -0.026052, 7.45872], [11.792382, 17.152646, 9.981055], [9.803892, 15.41999, 9.546125], [9.813601, 14.95389, 7.025137], [11.81839, 13.238861, 7.414614], [3.812969, 12.768144, 9.976826], [13.824153, 11.027521, 9.546116], [13.862896, 10.57394, 7.014209], [3.884914, 8.835467, 7.36373], [3.87758, 8.369462, 9.88803], [1.901733, 6.610717, 9.560816], [1.945017, 6.14387, 7.029356], [3.961014, 4.407153, 7.348214], [4.018131, 3.946598, 9.874136], [2.011848, 2.189913, 9.604653], [2.041493, 1.71577, 7.075105], [4.046149, -0.019194, 7.420488], [7.832779, 17.178979, 9.946952], [5.80333, 15.443181, 9.6479], [5.824185, 14.981738, 7.111541], [7.815115, 13.240302, 7.479414], [3.807542, 17.194486, 9.99357], [13.793808, 15.440733, 9.586862], [13.822032, 14.981379, 7.057115], [3.827473, 13.240824, 7.451755], [12.462013, 14.243407, 17.156305], [11.595474, 16.70543, 15.261242], [9.877127, 14.771053, 13.317795], [8.231391, 12.804976, 17.203202], [7.337013, 15.234493, 15.281509], [5.633863, 13.263454, 13.390209], [11.537112, 9.856693, 17.192399], [10.733629, 12.295525, 15.229775], [8.985049, 10.33424, 13.37273], [3.846802, 11.27029, 17.211405], [3.035347, 13.718919, 15.269917], [13.322897, 11.719588, 13.359649], [7.264417, 8.384776, 17.297239], [6.460644, 10.831706, 15.352373], [4.751013, 8.85424, 13.495152], [10.495823, 5.406166, 17.29092], [9.773881, 7.867821, 15.326739], [7.991768, 5.955245, 13.451608], [2.879466, 6.868415, 17.324553], [2.114946, 9.298979, 15.335997], [12.356225, 7.274378, 13.469804], [6.251051, 3.885711, 17.312257], [5.483224, 6.41262, 15.456443], [3.681513, 4.50756, 13.56319], [9.567979, 0.961145, 17.252866], [8.787622, 3.444187, 15.353664], [7.028963, 1.561583, 13.398033], [1.946463, 2.368314, 17.332077], [1.122699, 4.880108, 15.471729], [11.378134, 2.931162, 13.507425], [9.069374, 17.145747, 17.226694], [4.501454, 1.979241, 15.382701], [6.411479, 17.742902, 13.450912], [4.774753, 15.607222, 17.223388], [0.187337, 0.460855, 15.400797], [14.180395, 16.208709, 13.396805]]}}, "run_times": ["HSE06 bands of a free sheet in our DFT code, on 12×12 k-points (3 atoms): 80 s on 16 vCPUs (Intel Xeon).", "HSE06 bands of a free sheet with spin–orbit coupling in our DFT code, on 12×12 k-points (3 atoms): 552 s on 16 vCPUs (Intel Xeon).", "r²SCAN bands of a free sheet with spin–orbit coupling in our DFT code, on 24×24 k-points (3 atoms): 36 s on 16 vCPUs (Intel Xeon).", "relaxation in r²SCAN+rVV10, in our DFT code (84 atoms): 151 s on 16 vCPUs (AMD EPYC).", "single point in r²SCAN+rVV10, in our DFT code, 3 runs (36 to 84 atoms): 22 to 49 s each on 16 vCPUs (AMD EPYC)."]}